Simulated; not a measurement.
{"formula": "HgCdSeS", "space_group": "R3m", "property": "self-trapping of a carrier as a small polaron", "of": {"carrier": "hole"}, "method": {"name": "r²SCAN+rVV10 supercell at one k-point, searched from several distortions in PBEsol, with the carrier's self-interaction avoided by taking its energy from an orbital of the distorted, neutral cell and its forces from a run with a twentieth of it", "program": "VASP 6.6.1, with our DFT code for the permittivities", "known_error": "In 34 cases in oxides and halides, of which only three were free holes, it agreed with measurement on whether a carrier traps itself."}, "notes": ["The values leave out spin–orbit coupling.", "The remaining notes are on the crystal's structure and ground state.", "The ground state's two gaps alone don't show whether spin–orbit coupling has inverted the bands."], "caution": "The crystal's structure or ground state is in some doubt; see the notes after the results.", "values": {"trapping_energy_eV": 0.0}, "structure": {"cell": {"a": 4.239, "c": 20.782}, "sites": [["Hg", "3a", 0, 0, 0], ["Cd", "3a", 0, 0, 0.4917], ["Se", "3a", 0, 0, 0.6192], ["S", "3a", 0, 0, 0.1227]], "relaxed_in": "r²SCAN+rVV10", "starting_structure": "a calculated one from the Alexandria database"}, "ground_state": {"method": "r²SCAN+rVV10", "program": "our DFT code", "energy_above_hull_meV_per_atom": 37, "magnetic_order": "none"}, "notes_on_the_results": {"notes": ["The supercell has 48 atoms, and its images lie 11.2 Å apart. In that cell, at one mean-value k-point, away from Γ, VASP relaxed four starting distortions with PBEsol, in which none bound the hole, and then the likeliest of them with r²SCAN+rVV10. In r²SCAN+rVV10, at that k-point, the undistorted cell's highest filled orbital is 58% on Se, 23% on Hg and 16% on S, counting only what lies within spheres about the atoms.", "No self-trapped hole was found. From the likeliest starting structure it spread too far to count as localised in both functionals, even when the forces that it exerts on the atoms were artificially increased. So the trapping energy is given as 0. A large polaron, wider than the cell, isn't ruled out.", "A starting distortion around a single atom was calculated for Se, Hg and S, and for no other element. The valence-band top is mixed with Hg's 5d levels, which r²SCAN+rVV10 puts too high. That favours a free hole, so a hole that would trap itself may have been missed.", "The remaining notes are on the crystal's structure and ground state.", "In r²SCAN+rVV10, a gap as narrow as this crystal's is often half the real one, or less."]}, "run_times": {"this_property": ["Our DFT code, r²SCAN single point, 2 runs (4 atoms): 6 s (108 k-points) and 12 s (392 k-points) on 4 vCPUs (AMD EPYC).", "Our DFT code, r²SCAN single point with band energies, 4 runs (4 atoms, 242 k-points): from 7 s (bands at 12 k-points) to 20 s (bands at 150 k-points) on 4 vCPUs (AMD EPYC), summing to 45 s.", "Our DFT code, r²SCAN DFPT permittivity and Born charges with their ground state (4 atoms, 108 k-points): 4.6 min on 4 vCPUs (Intel Xeon Platinum 8259CL).", "Our DFT code, r²SCAN DFPT Γ-point phonons with their ground state (4 atoms, 108 k-points): 3.9 min on 4 vCPUs (Intel Xeon 6975P-C)."]}}